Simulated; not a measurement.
{"formula": "OsSi", "space_group": "P2_13", "property": "a structure, formation energy and energy above competing phases from up to four learned potentials", "method": {"name": "a look by learned potentials, starting from the crystal as relaxed in r²SCAN", "program": "UPET 0.3.1; MACE 0.3.16; ASE 3.30", "run_in": "the learned potential PET-MAD", "as_run": ["Learned potentials relaxed the crystal again, with its symmetry kept, so the structure and all values here come from their relaxations and not from DFT's. They give no moments and no gap. This is PET-MAD's structure."], "in_general": "Up to four learned potentials, and not DFT, relax the crystal, its elements and its likeliest competing phases: PET-MAD 1.6 and PET-OMATPES, which learned r²SCAN, and PET-OMat and MACE-MPA-0, which learned PBE. The first that suits it gives the values. None has dispersion or tells magnetic orders apart. For nine in ten dense, nonmagnetic crystals, volume was within 1% of r²SCAN's, and energy above competing phases within 25 meV per atom. ASE relaxes each structure, and our own scripts compare their energies. A gas is taken as a solid, with a fixed correction to r²SCAN's gas in the potentials that learned that functional."}, "notes": ["potential | learned from | space group | volume (Å³ per atom) | formation energy (eV per atom) | height above the lowest mixture (meV per atom) | height above the formula's lowest other listed structure (meV per atom)", "Fixed settings of the potentials' relaxations of a crystal and its competing phases, unless a run says otherwise: BFGS moves the atoms and the cell together, in steps of up to 0.15 Å, until the forces are under 0.003 eV/Å or ten energies in a row lie within 0.04 meV per atom. It stops after 300 steps, or fewer in a cell of over 20 atoms, and has then settled only if its energy moved by under 2 meV per atom in the last fifth of those steps."], "caution": "Some of these results are doubtful; see the notes after them.", "structure": {"cell": {"a": 4.758}, "sites": [["Os", "4a", 0.1264, 0.1264, 0.1264], ["Si", "4a", 0.4145, 0.4145, 0.4145]], "relaxed_in": "r²SCAN", "starting_structure": "a measured one from the Crystallography Open Database"}, "values": {"volume_in_a_learned_potential_at_its_own_relaxed_structure_in_Å³_per_atom": 13.42, "formation_energy_in_a_learned_potential_at_its_own_relaxed_structures_in_eV_per_atom": -0.363, "energy_above_competing_phases_in_a_learned_potential_at_its_own_relaxed_structures_in_meV_per_atom": -9}, "notes_on_the_results": {"notes": ["Learned potentials relaxed the crystal again, with its symmetry kept, so the structure and all values here come from their relaxations and not from DFT's. They give no moments and no gap. This is PET-MAD's structure.", "Relaxed OsSi: space group P2_13, 8 atoms in the primitive cell, 13.42 Å³ per atom, 13.50 g/cm³", "{\"group\": \"P2_13\", \"cell\": {\"a\": 4.753}, \"sites\": [[\"Os\", \"4a\", 0.1261, 0.1261, 0.1261], [\"Si\", \"4a\", 0.4142, 0.4142, 0.4142]]}", "Neighbours: Os has 7 Si (1 at 2.37, 3 at 2.41 and 3 at 2.77 Å) and 6 Os at 2.91 Å. Si has 7 Os (1 at 2.37, 3 at 2.41 and 3 at 2.77 Å). The shortest Si–Si distance is 2.96 Å.", "PET-MAD | r²SCAN | P2_13 | 13.42 | −0.363 | −9 | −9", "PET-OMATPES | r²SCAN | P2_13 | 13.54 | −0.381 | −7 | −16", "PET-OMat | PBE | P2_13 | 13.78 | −0.357 | 5 | −13", "MACE-MPA-0 | PBE | P2_13 | 13.45 | −0.375 | −15 | −63", "Each potential's energies are on its own scale. It relaxed the elements too, and the listed phases that were likeliest to compete: 3 compounds of other formulas and one other structure of this formula. In PET-MAD the energy above these competing phases is −9 meV per atom, which is the height above the mixture.", "In each potential, the lowest mixture is 83% Os₂Si₃ (from the Materials Project, space group Pbcn) and 17% elemental Os (space group P6_3/mmc), by atoms. In each potential, the formula's lowest other listed structure is OsSi (from the Materials Project, space group Pm-3m).", "The two that learned PBE differ by over 40 meV per atom in a height, although their atoms are arranged alike, so at least one of them is far off here.", "Relaxing the crystal took 5 steps in PET-MAD, 4 steps in PET-OMATPES (from PET-MAD's result), 6 steps in PET-OMat and 7 steps in MACE-MPA-0."]}, "run_times": {"this_calculation": ["The learned potentials MACE-MPA-0, PET-MAD, PET-OMat and PET-OMATPES, relaxation in each, 9 runs: from 20 s (8 atoms) to 51 s (40 atoms) on 4 vCPUs (AMD EPYC), summing to 4.2 min."]}}